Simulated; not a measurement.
{"formula": "TlSrPuBr6", "space_group": "P-31c", "property": "relaxed structure and formation energy", "method": {"name": "r²SCAN+rVV10", "program": "dft", "known_error": "On compounds of Pa to Cm in our tests, with or without rVV10, it missed over 50 measured formation enthalpies by 0.07 to 0.08 eV per atom and 147 volumes by 2.2% on average."}, "notes": ["A learned potential took the relaxation's first steps, and DFT finished it. No distortion of lower symmetry was looked for, except any that an order of spins or orbitals brings, so the crystal may be unstable against one.", "The values with spin–orbit coupling rest on a further run, with no atom moved and the spins started along c. All the others leave it out. With Pa to Cm we haven't tested the coupling's effect on the formation energy against measurement, and it can differ much between functionals and between programs.", "The hull is built from a list of measured and predicted phases of these elements, in the same method. Most of those were relaxed by a learned potential and then loosely by DFT, which in a few left the potential's cell as it was.", "In our tests the cohesive energies of Th to Cm missed by up to 1 eV per atom.", "Without spin–orbit coupling, which lowers free atoms of Tl, Pb, Bi and Po, the cohesive energy is too high.", "The density takes Pu's mass number as 244.", "Our list of phases has no other structure of this formula, so none was compared.", "A partly filled 5f shell has several states in r²SCAN, and a calculation can end in one that is up to 0.1 eV per atom above the lowest, with another gap and another ranking of the magnetic orders.", "The moments on plutonium are the spins alone, without the orbital moment, which opposes the spin and is usually as large or larger. The real moments on plutonium, and their order, may be quite different, or they may vanish. With five 5f electrons plutonium's real moment is about 1 μB at most, and with six it is zero, so a larger spin here doesn't mean a larger real moment.", "Plutonium has no stable isotope, so this crystal is radioactive.", "With spin–orbit coupling a gap in r²SCAN+rVV10 is usually too narrow, so it needn't be nearer the real one than the gap without.", "r²SCAN+rVV10 can choose the wrong magnetic order, or give one to a crystal that really has none."], "caution": "Some of these results are doubtful; see the notes after them.", "values": {"formation_energy_eV_per_atom": -1.835, "energy_above_hull_meV_per_atom": 65, "cohesive_energy_eV_per_atom": 3.71, "band_gap_eV": 1.09, "gap_is_direct": true, "least_direct_gap_eV": 1.09, "density_g_per_cm3": 4.92, "volume_Å3_per_atom": 38.09, "magnetic_order": "ferromagnetic", "kind_of_order_is_decided_in_this_method": false, "net_moment_μB_per_formula_unit": 5.0, "formation_energy_with_spin_orbit_eV_per_atom": -1.801, "band_gap_with_spin_orbit_eV": 0.93, "dimensions_of_bonding": 3, "is_polar": false, "nearest_neighbours_Å": {"Pu–Br": 2.88, "Sr–Br": 3.04, "Tl–Br": 3.28}, "neighbours": {"Tl": "6 Br at 3.28 Å [TlBr₆ octahedron, angles 84 to 96°]", "Sr": "6 Br at 3.04 Å [SrBr₆ octahedron, angles 80 to 94°]", "Pu": "6 Br at 2.88 Å [PuBr₆ octahedron, angles 85 to 94°]", "Br": "1 Pu at 2.88 Å, 1 Sr at 3.04 Å and 1 Tl at 3.28 Å"}, "lowest_mixture_of_other_formulas": [{"formula": "Tl2PuBr5", "space_group": "Pnma", "share_of_atoms": 0.444, "formation_energy_eV_per_atom": -1.49, "structure_is_from": "Alexandria"}, {"formula": "SrBr2", "space_group": "P4/n", "share_of_atoms": 0.333, "formation_energy_eV_per_atom": -2.424, "structure_is_from": "the Materials Project"}, {"formula": "PuBr3", "space_group": "C2/m", "share_of_atoms": 0.222, "formation_energy_eV_per_atom": -1.936, "structure_is_from": "the Materials Project"}], "energy_above_that_mixture_meV_per_atom": 65}, "structure": {"cell": {"a": 7.713, "c": 13.308}, "sites": [["Tl", "2b", 0, 0, 0], ["Sr", "2c", "1/3", "2/3", 0.25], ["Pu", "2d", "2/3", "1/3", 0.25], ["Br", "12i", 0.0156, 0.3718, 0.627]], "relaxed_in": "r²SCAN+rVV10", "before_relaxation": {"source": "a calculated one from the Alexandria database", "space_group": "P-31c", "cell": {"a": 7.802, "c": 14.011}, "sites": [["Tl", "2b", 0, 0, 0], ["Sr", "2c", "1/3", "2/3", 0.25], ["Pu", "2d", "2/3", "1/3", 0.25], ["Br", "12i", 0.0174, 0.3718, 0.6336]]}}, "notes_on_the_results": {"notes": ["Through its 6 Br, Tl shares corners with 6 Sr and 6 Pu. Through its 6 Br, Sr shares edges with 3 Pu, and corners with 6 Tl. Through its 6 Br, Pu shares edges with 3 Sr, and corners with 6 Tl.", "The formation energy is relative to hcp Tl, fcc Sr (ferromagnetic in r²SCAN+rVV10, unlike the real metal; the moments lower that metal by about 8 meV per Sr atom), distorted δ-Pu (not its usual form, antiferromagnetic in r²SCAN+rVV10, unlike the real metal) and solid Br₂.", "The magnetic order is undecided, since the lowest states are too close to rank with confidence.", "A distortion to a lower symmetry strains the crystal by up to 0.3% and shifts atoms by up to 0.02 Å, which is averaged out in the structure that is given.", "The band gap is direct, at M. Both edges of the gap belong to the majority spin. The valence bands are as high at L, to within 0.01 eV. r²SCAN puts the filled 5f levels of plutonium too high and the empty ones too low, so the real gap may be much wider than r²SCAN's, as it was by 1.5 to 2 eV in our tests of three dioxides."]}, "run_times": {"relaxation_and_ground_state": ["The learned potential PET-OMat, first guess at the structure, which DFT may not use (18 atoms): 9 s on 4 vCPUs (Intel Xeon).", "r²SCAN+rVV10 single point (18 atoms, 18 k-points, spin-polarised): 4.2 min on 4 vCPUs (Intel Xeon).", "r²SCAN+rVV10 single point, 21 runs (spin-polarised): from 16 s (18 atoms, 48 k-points, light settings) to 21 min (36 atoms, 48 k-points) on 16 vCPUs, summing to 64 min.", "r²SCAN+rVV10 relaxation, 6 runs (spin-polarised): from 1.9 min (18 atoms, 75 k-points, 2 steps) to 26 min (36 atoms, 45 k-points, 2 steps) on 16 vCPUs (Intel Xeon), summing to 63 min.", "r²SCAN+rVV10 relaxation (36 atoms, 9 k-points, spin-polarised, 6 steps): 19 min on 32 vCPUs (Intel Xeon).", "r²SCAN+rVV10 relaxation, with its SCF unconverged (36 atoms, 9 k-points, spin-polarised): 6.1 min on 16 vCPUs (Intel Xeon).", "r²SCAN+rVV10 single point with band energies, 3 runs (18 atoms, spin-polarised): from 98 s (12 k-points, bands at 13 k-points) to 5.3 min (60 k-points, bands at 54 k-points) on 16 vCPUs (Intel Xeon), summing to 11 min.", "r²SCAN+rVV10+SOC single point with band energies, 2 runs (18 atoms, 12 k-points): 12 min (bands at 13 k-points) and 81 min (with a search for the band edges over many further k-points) on 16 vCPUs (Intel Xeon).", "Together these used 74 vCPU-hours."]}}